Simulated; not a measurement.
{"formula": "UNpIr6", "space_group": "P4/mmm", "property": "magnetic ground state among collinear orders", "method": {"name": "r²SCAN", "program": "dft", "known_error": "On compounds of Ce, Yb and the actinides in our tests, it told rightly whether a magnet has a net moment or is an antiferromagnet in 29 of 41, and gave moments to 30 of 43 that have no magnetic order."}, "notes": ["The moments are spins alone, and a site's is that within a sphere whose radius is about 0.4 of its atom's shortest bond.", "The values with spin–orbit coupling rest on a further run, with no atom moved and the spins started along c. All the others leave it out. A small change in an actinide's spin doesn't show that the coupling matters little.", "A partly filled 5f shell has several states in r²SCAN, and a calculation can end in one that is up to 0.1 eV per atom above the lowest, with another gap and another ranking of the magnetic orders. In our tests, r²SCAN's volumes for metals with moments on uranium, plutonium or americium ran from 6% too small to 15% too large.", "The moments on neptunium are the spins alone, without the orbital moment, which opposes the spin and is usually as large or larger. The real moments on neptunium, and their order, may be quite different, and in many such metals they vanish.", "DFT can miss strong correlation in the 5f bands of uranium and neptunium, so the real states at the Fermi level may be quite different.", "r²SCAN can give a metal moments that are too large, or that the real one lacks, and can choose the wrong order."], "caution": "Some of these results are doubtful; see the notes after them.", "values": {"magnetic_order": "antiferromagnetic", "kind_of_order_is_decided_in_this_method": true, "net_moment_μB_per_formula_unit": 0.0, "site_moments_μB": {"Np": [2.81, -2.81]}, "with_spin_orbit": {"sizes_of_spin_moments_μB": {"Np": 2.43}}, "without_it_on_the_same_k_points": {"sizes_of_spin_moments_μB": {"Np": 2.76}}, "list_of_orders": [{"order": "the ground state's order (spins opposed in half of the Np–Np pairs at 4.03 Å and none at 8.08 Å)", "energy_meV_per_magnetic_atom": -15.0}, {"order": "spins opposed in all of the Np–Np pairs at 4.03 Å and all at 8.08 Å", "energy_meV_per_magnetic_atom": -3.8}, {"order": "spins opposed in all of the Np–Np pairs at 4.03 Å and none at 8.08 Å", "energy_meV_per_magnetic_atom": -0.2}, {"order": "parallel spins", "energy_meV_per_magnetic_atom": 0}]}, "structure": {"cell": {"a": 4.036, "c": 8.096}, "sites": [["U", "1a", 0, 0, 0], ["Np", "1b", 0, 0, 0.5], ["Ir", "1c", 0.5, 0.5, 0], ["Ir", "1d", 0.5, 0.5, 0.5], ["Ir", "4i", 0, 0.5, 0.2412]], "relaxed_in": "r²SCAN", "starting_structure": "a calculated one from the Alexandria database"}, "ground_state": {"method": "r²SCAN", "program": "dft", "energy_above_hull_meV_per_atom": 0}, "notes_on_the_results": {"notes": ["By their coarse meshes of k-points, the list's energies can be several meV off.", "Spins are opposed in half of the Np–Np pairs at 4.04 Å and in all at 5.71 Å. The spins form alternating (100) layers, 4.0 Å apart.", "This is the lowest state found from seven collinear starts. The list's distances and energies, per Np, are from rougher runs with fewer k-points, on the structure relaxed from parallel spins. With the two compared states relaxed and with the full k-points, this state lies 13.7 meV per Np below parallel spins. The list leaves out further states, from +1.0 up."]}}